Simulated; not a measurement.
{"material": "amorphous Zr₆₄Y₃₆ oxide", "nominal_atomic_percent": {"O": 64.54, "Y": 12.77, "Zr": 22.7}, "how_its_cells_were_made": "The learned potential PET-MAD-S 1.6 cooled 6 melts of about 100 atoms (starting temperature 3800 to 4500 K) at 92 to 290 K/ps, with its pressure corrected to DFT's, to 45% of their starting temperature, and then to 300 K in a few ps. VASP, in r²SCAN+rVV10 without spin, then relaxed each glass's atoms and volume at 0 K. Springs kept the hot anions from pairing. So fast a quench leaves more disorder than a real glass has, and the composition may really crystallise or unmix.", "cell": "Number 6 of 6. One cell's values scatter about the glass's.", "atoms_in_the_cell": {"O": 64, "Y": 12, "Zr": 23}, "structure": {"method": "A learned potential's quench, last relaxed in r²SCAN+rVV10 by our DFT code.", "cubic_cell_side_angstrom": 10.973, "positions_angstrom": {"O": [[7.74, 10.97, 8.6], [10.35, 2.83, 4.62], [4.14, 3.76, 0.36], [4.58, 9.61, 3.15], [0.57, 6.77, 7.24], [2.34, 9.96, 6.68], [4.41, 4.83, 5.25], [10.43, 10.45, 4.01], [9.93, 5.31, 3.75], [9.67, 8.37, 2.57], [4.08, 6.09, 1.4], [4.96, 10.57, 5.73], [2.85, 1.68, 8.42], [2.02, 1.7, 5.98], [10.55, 9.15, 7.39], [7.05, 3.0, 0.7], [5.76, 5.67, 9.95], [1.84, 2.76, 10.64], [1.07, 10.5, 1.39], [10.5, 0.63, 6.39], [5.53, 8.29, 8.79], [0.88, 7.77, 1.19], [1.53, 7.91, 4.16], [5.65, 2.48, 9.22], [9.53, 7.82, 5.38], [5.49, 4.44, 2.88], [0.38, 8.27, 9.61], [3.91, 4.52, 8.22], [9.93, 2.91, 1.7], [0.25, 5.17, 10.2], [2.08, 10.58, 3.93], [8.83, 0.61, 0.42], [9.5, 5.2, 6.63], [8.97, 8.46, 10.78], [6.75, 6.54, 1.46], [6.95, 3.55, 5.96], [2.72, 6.87, 9.53], [5.04, 10.9, 8.29], [3.3, 7.4, 6.86], [9.14, 6.25, 9.2], [5.43, 1.14, 3.62], [4.0, 0.71, 0.44], [3.59, 2.95, 3.57], [1.71, 4.71, 4.59], [4.36, 6.99, 3.82], [0.67, 3.67, 7.61], [1.19, 1.95, 2.8], [7.52, 5.82, 4.47], [1.74, 4.85, 2.01], [9.25, 5.9, 1.27], [4.66, 2.45, 6.39], [2.78, 9.55, 9.25], [5.87, 8.34, 5.75], [8.04, 8.44, 8.0], [10.04, 2.41, 9.46], [7.73, 0.22, 2.93], [7.94, 3.74, 8.49], [6.28, 8.97, 0.47], [6.99, 8.49, 3.1], [7.65, 10.38, 5.75], [3.54, 8.79, 0.8], [7.62, 3.04, 3.63], [6.04, 5.9, 7.23], [0.45, 0.01, 9.79]], "Y": [[4.72, 9.88, 10.23], [2.39, 5.08, 10.9], [0.69, 1.52, 8.08], [0.23, 1.51, 0.45], [3.42, 8.87, 4.99], [3.41, 0.88, 2.64], [9.57, 9.93, 9.28], [8.16, 9.65, 1.47], [7.77, 1.92, 9.69], [7.2, 7.33, 9.95], [0.4, 6.35, 5.12], [2.72, 3.78, 6.45]], "Zr": [[1.72, 8.39, 7.9], [0.66, 1.09, 4.65], [5.53, 2.98, 4.41], [3.77, 2.21, 10.13], [9.57, 9.9, 5.74], [8.71, 4.09, 5.06], [10.4, 6.85, 10.96], [8.16, 2.02, 2.03], [3.48, 5.03, 3.23], [5.79, 6.41, 5.29], [8.41, 6.76, 2.85], [0.62, 9.14, 2.88], [3.7, 0.62, 6.9], [5.97, 3.85, 7.75], [9.52, 7.18, 7.36], [10.06, 4.31, 8.67], [6.29, 10.25, 4.12], [6.43, 9.72, 7.38], [1.69, 9.22, 10.89], [4.33, 6.55, 8.44], [0.31, 3.82, 2.97], [5.04, 7.9, 1.95], [5.82, 4.74, 0.86]]}}, "density": {"method": "The volume that VASP's r²SCAN+rVV10 gave after the learned potential's quench.", "known_error": "It was 4% from the measured density (root mean square) in 45 oxide glasses and dense films.", "g_per_cm3": 5.26}, "thermal_conductivity": {"method": "Calculated by the harmonic theory of Allen and Feldman, in r²SCAN+rVV10 without spin, by our plane-wave PAW DFT code. That relaxed the cell's atoms again at its volume, to 0.003 eV/Å, and found its force constants by perturbation theory, at 500 eV and Γ. They were interpolated to 4×4×4 wavevectors, with the long-ranged forces of the Born charges. A mode's diffusivity sums its couplings to the others by the heat flux, and we gave that sum's delta function a Gaussian's standard deviation of 1.1 meV, which is four spacings of the lower half of the modes. The modes have Bose–Einstein statistics, and the structure is frozen at every temperature. Anharmonicity, the long free paths of sound waves, any electrons' heat and a film's interfaces are left out.", "known_error": "It usually reads low, and it failed its check on films. For about 55 bulk oxide glasses at room temperature, it gave a median 0.8 of the measured value, and 0.65 to 1.1 for eight in ten. About a quarter of those were measured as diffusivities, which we multiplied by our own heat capacities. For 19 oxide and nitride films the median was 0.8 too, but that range was 0.5 to 1.6, and it predicted the changes between one laboratory's films no better than assuming none. In–Zn and In–Ga–Zn oxides read 0.45 to 0.75, and no oxide of Hf or Zr could be checked. Other temperatures are nearly unchecked, and the cold values can be much lower still, as Si₃N₄'s was at 100 K.", "at_300_k_w_per_m_k": 0.976, "along_x_y_and_z_at_300_k_w_per_m_k": [0.993, 0.98, 0.953], "by_temperature_w_per_m_k": {"100 K": 0.498, "150 K": 0.692, "200 K": 0.825, "250 K": 0.915, "300 K": 0.976, "400 K": 1.05, "500 K": 1.09, "600 K": 1.11}}, "dielectric_response": {"method": "Perturbation theory in r²SCAN+rVV10 by our DFT code, on a shifted 2×2×2 mesh, with the ions' part from the harmonic modes at Γ. One soft mode can dominate that part in a cell.", "known_error": "These weren't themselves checked against measurements. In 356 oxide cells both constants were a median 2% above those of a method in VASP, whose static constant erred by about 25% against measured oxides. That one was 1.6 to 1.8 times too high for five of nine films with much La or Zr, and only 0.4 to 0.6 of the four highest measured constants, those of Nb₂O₅, SrTa₂O₆, LaLuO₃ and a bismuth borate.", "electronic_dielectric_constant": 4.33, "static_dielectric_constant": 19.2, "mean_born_charges_e": {"O": -2.53, "Y": 3.81, "Zr": 5.06}}, "notes_on_the_results": {"remarks": ["4 of the 6 melts showed Bragg peaks at first, and ended amorphous only when cooled again, faster."]}, "run_times": ["r²SCAN+rVV10 relaxation, perturbation theory with a field and Allen–Feldman sums in our DFT code (99 atoms): 591 s on 16 vCPUs (AMD EPYC)."]}